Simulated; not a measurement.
{"formula": "CrNbF6", "space_group": "I4/mmm", "property": "surface energy and band edges", "of": {"face": "(1 1 4)", "termination": "half a plane of F, with 0.5 F (out of 2 F) at 0.73 Å, half a plane of CrNbF2 at 1.68 Å, F at 1.89 Å, 1.5 F (out of 2 F) at 2.63 Å, half a plane of F at 3.37 Å and CrNbF2 at 3.58 Å beneath it as cut"}, "method": {"name": "r²SCAN+U (U = 1 eV on Cr) on a slab", "program": "dft"}, "notes": ["The cut isn't flat, but goes round some atoms.", "The cut breaks 8.3 Cr–F (1.98 to 2.39 Å) bonds per nm², for the two new faces together.", "In the slab, the orbitals that have a U started from the crystal's own filling. The free atoms were slightly shaken. The outer ions' other fillings weren't searched, and one may lie lower.", "The slab is bare and stoichiometric. A learned potential (PET-OMat) chose its cut and starting positions, from which r²SCAN+U relaxed it, with its middle held.", "The remaining notes are on the crystal's structure and ground state.", "A real form can lie above another if it is made at high pressure or temperature. DFT can also misrank two forms, as r²SCAN puts rutile above anatase, and hcp Co above bcc.", "r²SCAN+U can choose the wrong magnetic order, or give one to a crystal that really has none."], "caution": "Some of these results are doubtful; see the notes after them.", "values": {"surface_energy_J_per_m2": null, "ionisation_energy_eV": null, "electron_affinity_eV": null}, "structure": {"cell": {"a": 5.659, "c": 8.593}, "sites": [["Cr", "2a", 0, 0, 0], ["Nb", "2b", 0, 0, 0.5], ["F", "4e", 0, 0, 0.2776], ["F", "8h", 0.2474, 0.2474, 0]], "relaxed_in": "r²SCAN+U (U = 1 eV on Cr)", "starting_structure": "a calculated one from the Materials Project", "slab": {"atoms": 96, "thickness_A": 11.4, "surface_cell": {"a": 8.0, "b": 18.17, "gamma": 90.0}}}, "ground_state": {"method": "r²SCAN+U", "program": "dft", "energy_above_hull_meV_per_atom": 41, "magnetic_order": "antiferromagnetic"}, "notes_on_the_results": {"notes": ["The slab, or the cell that it's set against, may not have kept the crystal's state of spins and orbitals, since the slab has under a quarter of that cell's gap. So its figures are unreliable, and none is given as a value.", "The remaining notes are on the crystal's structure and ground state.", "Another structure of this formula, one built by analogy with a form of NbVF₆, in space group P-1, lies 9 meV per atom below the crystal.", "The crystal has moments on Nb, which has no U, and in our tests on such compounds the gap in r²SCAN+U was typically a third of HSE06's."], "on_the_method": {"known_error": "None applies, since it gives no value."}}, "run_times": {"this_property": ["The learned potential PET-OMat, first guess at the structure, which DFT may not use (16 atoms): 9 s on 4 vCPUs (AMD EPYC).", "The learned potential PET-OMat, screening and relaxations of candidate slabs, 3 runs (at most 96 atoms): from 2.5 min (1 face) to 13 min (12 faces) on 16 vCPUs (AMD EPYC), summing to 20 min.", "r²SCAN+U relaxation in a fixed cell, 9 runs (spin-polarised): from 72 s (16 atoms, 100 k-points, 8 steps) to 15 min (96 atoms, 6 k-points, cell with vacuum, 11 steps) on 16 vCPUs, summing to 49 min.", "r²SCAN+U single point, 2 runs (16 atoms, spin-polarised): 17 s (100 k-points) and 32 s (144 k-points) on 4 vCPUs (AMD EPYC).", "r²SCAN+U single point, 9 runs (spin-polarised): from 24 s (32 atoms, 9 k-points, cell with vacuum) to 15 min (96 atoms, 21 k-points, cell with vacuum) on 16 vCPUs (AMD EPYC), summing to 26 min.", "r²SCAN+U single point with band energies, 2 runs (spin-polarised, cell with vacuum): 2.5 min (48 atoms, 25 k-points, bands at 38 k-points) and 5.3 min (80 atoms, 16 k-points, bands at 20 k-points) on 16 vCPUs (AMD EPYC).", "r²SCAN+U single point with band energies, 2 runs (16 atoms, bands at 1 k-point, spin-polarised): 9 s (32 k-points) and 13 s (64 k-points) on 4 vCPUs (AMD EPYC).", "HSE06 single point with band energies (16 atoms, 32 k-points, bands at 2 k-points, spin-polarised): 25 s on 16 vCPUs (AMD EPYC).", "HSE06 single point, 2 runs (spin-polarised, cell with vacuum): 22 min (32 atoms, 9 k-points) and 71 min (48 atoms, 4 k-points) on 16 vCPUs (AMD EPYC).", "Together these used 53 vCPU-hours.", "These runs were for 3 cuts of its faces together."]}}